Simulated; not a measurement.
{"formula": "CaAu4Sn5", "space_group": "Immm", "property": "electric field gradients and quadrupole couplings", "method": {"name": "r²SCAN", "program": "dft", "known_error": "These runs use's own PAW data, which differ from the ground state's."}, "notes": ["The gradients are for atoms at rest. Vzz is the tensor's principal value of largest size. A coupling is the size of eQVzz/h, for the isotope's tabulated quadrupole moment Q (Stone, IAEA, INDC(NDS)-0833, 2021). A site's number counts its element's sites in the structure's order.", "Spin–orbit coupling is left out, which can move the gradients at and beside Au and Sn. In our tests it moved some heavy elements' by next to nothing, and Bi's in Bi₂Se₃ by over half."], "caution": "Some of these results are doubtful; see the notes after them.", "structure": {"cell": {"a": 4.401, "b": 7.705, "c": 15.262}, "sites": [["Ca", "2a", 0, 0, 0], ["Au", "4h", 0, 0.21, 0.5], ["Au", "4i", 0, 0, 0.2159], ["Sn", "2d", 0.5, 0, 0.5], ["Sn", "8l", 0, 0.2909, 0.3283]], "relaxed_in": "r²SCAN", "starting_structure": "a calculated one from the Alexandria database"}, "values": {"sites": {"Ca": {"Vzz_1e21_V_per_m2": 1.54, "asymmetry": 0.19, "isotope": "43Ca", "quadrupole_coupling_size_MHz": 1.52, "highest_NQR_line_MHz": 0.324}, "Au1": {"Vzz_1e21_V_per_m2": -6.72, "asymmetry": 0.71, "Vzz_axis": "along c", "isotope": "197Au", "quadrupole_coupling_size_MHz": 88.8, "highest_NQR_line_MHz": 48.0}, "Au2": {"Vzz_1e21_V_per_m2": 14.1, "asymmetry": 0.37, "Vzz_axis": "along c", "isotope": "197Au", "quadrupole_coupling_size_MHz": 187, "highest_NQR_line_MHz": 95.4}, "Sn1": {"Vzz_1e21_V_per_m2": 46.7, "asymmetry": 0.16}, "Sn2": {"Vzz_1e21_V_per_m2": -3.47, "asymmetry": 0.56}}}, "ground_state": {"method": "r²SCAN", "program": "dft", "energy_above_hull_meV_per_atom": 61, "magnetic_order": "none"}, "notes_on_the_results": {"notes": ["By Löwdin's projections in the DFT code, Au1's d orbitals hold 9.63 electrons, and dxy + dx²−y² − (dxz + dyz)/2 − dz² is +0.04, with z along the axis of Vzz; Au2's d orbitals hold 9.61 electrons, and dxy + dx²−y² − (dxz + dyz)/2 − dz² is −0.07, with z along the axis of Vzz. These counts move charge from anions to cations, so they compare only between sites with like neighbours, and to about 0.03 electron. A positive imbalance makes Vzz more positive, but uneven p orbitals, which aren't counted, often outweigh it.", "The gradient at Au1 and Au2 is less sure than the known error says. Those of linear gold(I) were 11 to 38% too small, and those of square-planar gold(III) up to 1.9 mm/s off, most of all where the measured one is near zero.", "At Ca, Sn1 and Sn2, a coarser mesh of k-points may change the gradient by up to a quarter, or by 0.04 × 10²¹ V/m² where it is small.", "The remaining notes are on the crystal's structure and ground state.", "The crystal's relaxation began in space group C2/m with 10 atoms in the primitive cell, and ended within 0.03 Å of the higher symmetry of space group Immm."]}, "run_times": {"this_property": ["r²SCAN single point with electric field gradients (10 atoms, 1,536 k-points): 2.2 min on 16 vCPUs (Intel Xeon).", "r²SCAN single point with electric field gradients on a coarser k-mesh as a check (10 atoms, 972 k-points): 95 s on 16 vCPUs (Intel Xeon).", "r²SCAN single point (10 atoms, 384 k-points): 25 s on 16 vCPUs (Intel Xeon).", "Together these used 67 vCPU-minutes."]}}